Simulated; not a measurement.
{"formula": "CdZnSi2As4", "space_group": "I-4", "property": "Bader charges", "method": {"name": "r²SCAN, with Bader's analysis of the density", "program": "our DFT code", "known_error": "In our tests on over 100 crystals, our DFT code's and VASP's mean charges of an element differed by 0.01 e in the median, and by about 0.3 e at most, in perchlorates, where our DFT code's match a calculation with all the electrons."}, "notes": ["Sites are numbered by element in the order of the structure's list, and are given only where an element's atoms differ by 0.05 e or more.", "A Bader charge is not an oxidation state: in a salt it's usually smaller, and in an alloy it also counts how the atoms share the space.", "Our own script averages the atoms' charges, and gives any maximum of the density on a bond between two like atoms of a non-metal or metalloid to those atoms.", "The remaining notes are on the crystal's structure and ground state.", "The gap in r²SCAN is typically 20 to 30% too narrow, by our tests."], "structure": {"cell": {"a": 5.753, "c": 10.969}, "sites": [["Cd", "2a", 0, 0, 0], ["Zn", "2c", 0, 0.5, 0.25], ["Si", "2b", 0, 0, 0.5], ["Si", "2d", 0, 0.5, 0.75], ["As", "8g", 0.2232, 0.2391, 0.63]], "relaxed_in": "r²SCAN", "starting_structure": "a calculated one from the Open Quantum Materials Database"}, "values": {"mean_charges_e": {"Cd": 0.55, "Zn": 0.62, "Si": 1.32, "As": -0.95}, "charges_of_unlike_sites_e": {"Si1": 1.36, "Si2": 1.28}, "mean_basin_volumes_Å3": {"Cd": 22.0, "Zn": 16.1, "Si": 13.7, "As": 29.0}}, "ground_state": {"method": "r²SCAN", "program": "our DFT code", "energy_above_hull_meV_per_atom": 12, "magnetic_order": "none"}, "run_times": {"this_property": ["Our DFT code, r²SCAN single point with Bader charges (8 atoms, 200 k-points): 27 s on 4 vCPUs (AMD EPYC)."]}}